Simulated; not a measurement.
{"formula": "Ti2NbAl", "space_group": "Cmcm", "property": "Bader charges", "method": {"name": "r²SCAN, with Bader's analysis of the density", "program": "our DFT code", "known_error": "In our tests on over 100 crystals, our DFT code's and VASP's mean charges of an element differed by 0.01 e in the median, and by about 0.3 e at most, in perchlorates, where our DFT code's match a calculation with all the electrons."}, "notes": ["A Bader charge is not an oxidation state: in a salt it's usually smaller, and in an alloy it also counts how the atoms share the space.", "Our own script averages the atoms' charges, and gives any maximum of the density on a bond between two like atoms of a non-metal or metalloid to those atoms.", "Electrons between the atoms, as in an electride, count as an atom's unless the density has a maximum there."], "structure": {"cell": {"a": 6.051, "b": 9.497, "c": 4.663}, "sites": [["Ti", "8g", 0.2356, 0.0971, 0.25], ["Nb", "4c", 0, 0.3614, 0.25], ["Al", "4c", 0, 0.8361, 0.25]], "relaxed_in": "r²SCAN", "starting_structure": "a calculated one from the Materials Project"}, "values": {"mean_charges_e": {"Ti": 0.82, "Nb": -0.7, "Al": -0.94}, "mean_basin_volumes_Å3": {"Ti": 12.6, "Nb": 22.0, "Al": 19.9}}, "ground_state": {"method": "r²SCAN", "program": "our DFT code", "energy_above_hull_meV_per_atom": 0, "magnetic_order": "none"}, "run_times": {"this_property": ["Our DFT code, r²SCAN single point with Bader charges (8 atoms, 672 k-points): 35 s on 4 vCPUs (AMD EPYC)."]}}